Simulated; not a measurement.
{"formula": "CrNpMoO6", "space_group": "P-31c", "property": "magnetic ordering temperature, exchange couplings and magnons", "method": {"name": "r²SCAN linear response, with a classical Monte Carlo", "program": "The DFT code and UppASD 6.0.2", "known_error": "On insulators it came within a fifth of the measured ordering temperature for 10 of 16 in our first test, but within a quarter for only 3 of 11 in a second, where it gave 0.5 to 5 times the measured one."}, "notes": ["The spins are turned slightly, with all the electrons free to relax, and the energy is mapped on E = −Σ J e·e over pairs of unit vectors, so a positive J favours parallel spins.", "The response is on a k-mesh of 196 points, with 192 empty bands and a smearing of 0.05 eV.", "The response leaves out the U with which the crystal was relaxed.", "The Curie–Weiss temperature is much rougher than an ordering temperature, and can have the wrong sign where couplings compete.", "For Cr, Mn, Fe and Ni, r²SCAN's couplings are about 1.1 to 1.7 times too strong (judging by Alaei et al., arXiv:2504.15764). Classical spins order too low, which partly hides that in the temperature.", "The remaining notes are on the crystal's structure and ground state.", "The ground state's moments on neptunium are the spins alone, without the orbital moments that spin–orbit coupling brings. The real moments on neptunium, and their order, may be quite different, or they may vanish.", "The gap in r²SCAN+U may be too narrow, but a U on Mo or W can also open a gap in a crystal that is really a metal.", "r²SCAN+U can choose the wrong magnetic order, or give one to a crystal that really has none."], "structure": {"cell": {"a": 5.232, "c": 8.985}, "sites": [["Cr", "2c", "1/3", "2/3", 0.25], ["Np", "2d", "2/3", "1/3", 0.25], ["Mo", "2b", 0, 0, 0], ["O", "12i", 0.0149, 0.347, 0.1307]], "relaxed_in": "r²SCAN+U (U = 1 eV on Cr, 1 eV on Np and 2.7 eV on Mo)", "starting_structure": "a calculated one from the Alexandria database"}, "values": {"curie_temperature_K": null}, "ground_state": {"method": "r²SCAN+U", "program": "dft", "energy_above_hull_meV_per_atom": 181, "magnetic_order": "ferromagnetic"}, "notes_on_the_results": {"notes": ["Because of the f moments of Np, none of the figures below is given as a value.", "In this calculation it is an insulator. Its spins are Cr 2.87, Np 1.60 and Mo 2.53 μB, with what they induce around them. Spin–orbit coupling is left out, and the functional describes the f moments of Np badly, so what follows may be far from the truth.", "The chief couplings in meV, each with the first atom's number of such neighbours: Cr–Np +21.6 (3 at 3.02 Å); Cr–Mo +3.2 (6 at 3.76 Å), −1.1 (6 at 6.45 Å); Np–Mo +22.3 (6 at 3.76 Å); Cr–Cr −1.0 (6 at 5.23 Å); Mo–Mo −2.4 (6 at 5.23 Å).", "All of one atom's couplings add up to: Cr +69.1, Np +198, Mo +128 meV. The model fades them out between 7 and 14 Å, and each sum is of the faded ones, though the chief couplings are given whole.", "In the model this order is stable against every small turn, so no spiral, canting or other order lies lower.", "In a classical Monte Carlo (UppASD) it orders at 399 K, against 562 K in mean field. The Curie–Weiss temperature is +377 K for these classical spins.", "Magnons, by UppASD's linear spin-wave theory without anisotropy: their band is 335 meV wide, and the stiffness D of ħω = Dq² is 200 meV Å². That is an exchange stiffness A of 5.3 pJ/m.", "With the same couplings, quantum spins that all had one S would have mean-field and Curie–Weiss temperatures (S + 1)/S times as large as these classical ones. But the model's moments differ in size, and if the real spins do too, no such factor holds."]}, "run_times": {"this_property": ["r²SCAN single point (18 atoms, 75 k-points, spin-polarised, light settings): 30 s on 4 vCPUs (Intel Xeon).", "r²SCAN single point with exchange couplings (18 atoms, 196 k-points, spin-polarised): 20 min on 16 vCPUs (Intel Xeon).", "UppASD, classical Heisenberg Monte Carlo temperature scan with the model's ground state and spin waves (6 spins and 1,026 couplings per cell, supercells of some thousands of spins): 22 s on 16 vCPUs (AMD EPYC).", "Together these used 5.4 vCPU-hours."]}}